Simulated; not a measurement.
{"formula": "LaRuZn4", "space_group": "Pmma", "property": "Bader charges", "method": {"name": "r²SCAN, with Bader's analysis of the density", "program": "our DFT code", "known_error": "In our tests on over 100 crystals, our DFT code's and VASP's mean charges of an element differed by 0.01 e in the median, and by about 0.3 e at most, in perchlorates, where our DFT code's match a calculation with all the electrons."}, "notes": ["Sites are numbered by element in the order of the structure's list, and are given only where an element's atoms differ by 0.05 e or more.", "A Bader charge is not an oxidation state: in a salt it's usually smaller, and in an alloy it also counts how the atoms share the space.", "Our own script averages the atoms' charges, and gives any maximum of the density on a bond between two like atoms of a non-metal or metalloid to those atoms.", "Electrons between the atoms, as in an electride, count as an atom's unless the density has a maximum there."], "values": {"mean_charges_e": {"La": 1.28, "Ru": -0.86, "Zn": -0.1}, "charges_of_unlike_sites_e": {"Zn1": 0.07, "Zn2": -0.12, "Zn3": -0.19}, "mean_basin_volumes_Å3": {"La": 23.0, "Ru": 19.5, "Zn": 16.8}}, "structure": {"cell": {"a": 7.934, "b": 4.108, "c": 6.731}, "sites": [["La", "2e", 0.25, 0, 0.4077], ["Ru", "2e", 0.25, 0, 0.7748], ["Zn", "2a", 0, 0, 0], ["Zn", "2f", 0.25, 0.5, 0.034], ["Zn", "4j", 0.0479, 0.5, 0.7214]], "relaxed_in": "r²SCAN", "starting_structure": "a calculated one from the Alexandria database"}, "ground_state": {"method": "r²SCAN", "program": "our DFT code", "energy_above_hull_meV_per_atom": 43, "magnetic_order": "none"}, "run_times": {"this_property": ["Our DFT code, r²SCAN single point with Bader charges (12 atoms, 420 k-points): 20 s on 16 vCPUs (AMD EPYC)."]}}